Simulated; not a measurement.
{"formula": "Pd", "space_group": "R-3m", "property": "electric field gradients and quadrupole couplings", "method": {"name": "r²SCAN", "program": "our DFT code", "known_error": "In our tests on 74 crystals, none a known magnet or with a U, 83 quadrupole couplings lay typically 10% from the measured ones, but small ones can be far off, and in four salts with nearly degenerate d orbitals Fe's Mössbauer splittings were mostly 1.6 to 3 times too large."}, "notes": ["The gradients are for atoms at rest. Vzz is the tensor's principal value of largest size. A coupling is the size of eQVzz/h, for the isotope's tabulated quadrupole moment Q (Stone, IAEA, INDC(NDS)-0833, 2021). A site's number counts its element's sites in the structure's order.", "The gradients are those of the magnetic state, whose order, uneven filling of the orbitals or slight distortion can give a site a gradient or an asymmetry that the structure's symmetry forbids. Where it makes a site's atoms differ, the largest is given. An NQR line leaves out the hyperfine field of that order, which would split it."], "caution": "Some of these results are doubtful; see the notes after them.", "values": {"sites": {"Pd1": {"Vzz_1e21_V_per_m2": -1.22, "asymmetry": 0.0, "Vzz_axis": "along c", "isotope": "105Pd", "quadrupole_coupling_size_MHz": 19.5, "highest_NQR_line_MHz": 5.86}, "Pd2": {"Vzz_1e21_V_per_m2": -0.72, "asymmetry": 0.0, "Vzz_axis": "along c", "isotope": "105Pd", "quadrupole_coupling_size_MHz": 11.5, "highest_NQR_line_MHz": 3.46}}}, "structure": {"cell": {"a": 2.757, "c": 20.512}, "sites": [["Pd", "3a", 0, 0, 0], ["Pd", "6c", 0, 0, 0.2225]], "relaxed_in": "r²SCAN", "starting_structure": "a calculated one from the Alexandria database"}, "ground_state": {"method": "r²SCAN", "program": "our DFT code", "energy_above_hull_meV_per_atom": 19, "magnetic_order": "ferromagnetic"}, "notes_on_the_results": {"notes": ["At Pd2, a coarser mesh of k-points changes the gradient by 10%.", "By Löwdin's projections, Pd1's d orbitals hold 9.27 electrons, and dxy + dx²−y² − (dxz + dyz)/2 − dz² is −0.03, with z along the axis of Vzz; Pd2's d orbitals hold 9.27 electrons, and dxy + dx²−y² − (dxz + dyz)/2 − dz² is −0.02, with z along the axis of Vzz. These counts move charge from anions to cations, so they compare only between sites with like neighbours, and to about 0.03 electron. A positive imbalance makes Vzz more positive, but uneven p orbitals, which aren't counted, often outweigh it.", "The gradient at Pd1 and Pd2 is what is left of large parts that cancel. In our repeats of gradients over 0.3 × 10²¹ V/m² that passed our other checks, our DFT code's and VASP's sizes differed by over a quarter at 3 of 36 sites of Pd and 12 of 55 of Pt.", "The remaining notes are on the crystal's structure and ground state.", "Another structure of this formula, a measured one (COD 9008478) in space group Fm-3m, lies 18 meV per atom below the crystal.", "DFT often gives a metal weak moments that the real one lacks, so this one's may not be real."]}, "run_times": {"this_property": ["Our DFT code, r²SCAN single point with electric field gradients, 2 runs (3 atoms, spin-polarised): 30 s (10,800 k-points) and 64 s (25,600 k-points) on 16 vCPUs (AMD EPYC).", "Our DFT code, r²SCAN single point (3 atoms, 5,776 k-points, spin-polarised): 70 s on 4 vCPUs (AMD EPYC).", "Together these used 30 vCPU-minutes."]}}